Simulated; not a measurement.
{"formula": "BaYCuSe3", "space_group": "P2_1/m", "property": "spin–orbit splittings at the band edges", "method": {"name": "r²SCAN with spin–orbit coupling", "program": "dft", "known_error": "In our tests on 11 semiconductors with no atom heavier than tellurium, r²SCAN's split-off energies were typically 5% under the measured ones (in Carrier and Wei, arXiv:cond-mat/0403409), while its gaps are usually too narrow, and its spin splittings have had only one test against measurement (Sakano et al., arXiv:1205.3005)."}, "notes": ["The bands, and so the gap, were made self-consistent with spin–orbit coupling, with no atom moved.", "The crystal has an inversion, which with time reversal keeps every level twofold, so no band's spins are split.", "The remaining notes are on the crystal's structure and ground state.", "r²SCAN+rVV10 puts Cu's and Ag's filled d levels too high, so such a compound's gap is typically 0.6 to 1.1 eV too narrow, and can close."], "values": {"r²SCAN_gap_without_the_coupling_eV": 0.86, "r²SCAN_gap_with_the_coupling_eV": 0.85, "valence_top_at": "Γ", "conduction_bottom_at": "Γ", "valence_spin_splitting_meV": 0, "valence_spin_splitting_coefficient_α_eV_Å": 0, "conduction_spin_splitting_meV": 0, "conduction_spin_splitting_coefficient_α_eV_Å": 0}, "structure": {"cell": {"a": 8.764, "b": 4.134, "c": 9.176, "beta": 105.57}, "sites": [["Ba", "2e", 0.1947, 0.25, 0.2455], ["Y", "2e", 0.6755, 0.25, 0.1606], ["Cu", "2e", 0.0796, 0.25, 0.5884], ["Se", "2e", 0.1081, 0.25, 0.8641], ["Se", "2e", 0.5503, 0.25, 0.8346], ["Se", "2e", 0.7874, 0.25, 0.4765]], "relaxed_in": "r²SCAN+rVV10", "starting_structure": "a calculated one from the Open Quantum Materials Database"}, "ground_state": {"method": "r²SCAN+rVV10", "program": "dft", "energy_above_hull_meV_per_atom": 36, "magnetic_order": "none"}, "notes_on_the_results": {"notes": ["Without the coupling, neither edge is a threefold level that lies clear of the other bands, so no split-off energy is given.", "The remaining notes are on the crystal's structure and ground state.", "The crystal lies 36 meV per atom above another structure of this formula, one from the Materials Project in space group Cmcm."]}, "run_times": {"this_property": ["r²SCAN single point, 2 runs (12 atoms): 8 s (36 k-points) and 18 s (120 k-points) on 4 vCPUs (AMD EPYC).", "r²SCAN single point with band energies (12 atoms, 72 k-points, bands at 140 k-points): 24 s on 16 vCPUs (Intel Xeon).", "r²SCAN single point with band energies (12 atoms, 72 k-points, bands at 10 k-points): 10 s on 4 vCPUs (AMD EPYC).", "r²SCAN+SOC single point with band energies (12 atoms, 48 k-points, with a search for the band edges over many further k-points): 15 s on 16 vCPUs (AMD EPYC).", "Together these used 13 vCPU-minutes."]}}